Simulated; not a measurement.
{"formula": "LaMgCu2Zn", "space_group": "I-4m2", "property": "relaxed structure and formation energy", "method": {"name": "r²SCAN", "program": "dft", "known_error": "On alloys and other crystals with few anions or none in our tests, it missed measured formation enthalpies by 0.05 eV per atom and volumes by 1.5% on average. Its competing phases and elements may have used any of our builds. Put on one zero, their energies agreed within 0.13 meV per atom in nine of ten, but about one magnetic run in fifty ended in another state."}, "notes": ["A learned potential took the relaxation's first steps, and DFT finished it. No distortion of lower symmetry was looked for, except any that an order of spins or orbitals brings, so the crystal may be unstable against one.", "The hull is built from a list of measured and predicted phases of these elements, in the same method. Most of those were relaxed by a learned potential and then loosely by DFT, which in a few left the potential's cell as it was.", "In our tests the cohesive energies of 22 transition metals missed by 0.4 eV per atom on average, and a compound carries its elements' errors in proportion.", "The states at the Fermi level are averaged over about 0.1 eV.", "The formation energy is relative to double hcp La, hcp Mg, fcc Cu and hcp Zn.", "Our list of phases has no other structure of this formula, so none was compared."], "values": {"formation_energy_eV_per_atom": -0.19, "energy_above_hull_meV_per_atom": 50, "cohesive_energy_eV_per_atom": 3.17, "band_gap_eV": 0.0, "states_at_fermi_level_per_eV_per_atom": 0.64, "unenhanced_sommerfeld_coefficient_mJ_per_K2_per_mol_of_atoms": 1.5, "density_g_per_cm3": 6.11, "volume_Å3_per_atom": 19.34, "magnetic_order": "none", "dimensions_of_bonding": 3, "is_polar": false, "nearest_neighbours_Å": {"Cu–Cu": 2.52, "Cu–Zn": 2.65, "Mg–Cu": 2.65, "La–Cu": 3.12}, "neighbours": {"La": "8 Cu at 3.12 Å, 4 Mg at 3.59 Å, 4 Zn at 3.59 Å and 4 La at 4.04 Å", "Mg": "4 Cu at 2.65 Å, 4 Zn at 2.85 Å and 4 La at 3.59 Å", "Cu": "1 Cu at 2.52 Å, 2 Mg at 2.65 Å, 2 Zn at 2.65 Å and 4 La at 3.12 Å", "Zn": "4 Cu at 2.65 Å, 4 Mg at 2.85 Å and 4 La at 3.59 Å"}, "lowest_mixture_of_other_formulas": [{"formula": "LaMgCu5", "space_group": "Pnma", "share_of_atoms": 0.5, "formation_energy_eV_per_atom": -0.171, "structure_is_from": "Alexandria"}, {"formula": "LaMgZn2", "space_group": "Fm-3m", "share_of_atoms": 0.4, "formation_energy_eV_per_atom": -0.341, "structure_is_from": "the Materials Project"}, {"formula": "LaMg2Cu", "space_group": "Cmcm", "share_of_atoms": 0.057, "formation_energy_eV_per_atom": -0.171, "structure_is_from": "OQMD"}, {"formula": "LaCu2", "space_group": "P6/mmm", "share_of_atoms": 0.043, "formation_energy_eV_per_atom": -0.195, "structure_is_from": "the Materials Project"}], "energy_above_that_mixture_meV_per_atom": 50}, "structure": {"cell": {"a": 4.035, "c": 11.879}, "sites": [["La", "2a", 0, 0, 0], ["Mg", "2c", 0, 0.5, 0.25], ["Cu", "4e", 0, 0, 0.394], ["Zn", "2d", 0, 0.5, 0.75]], "relaxed_in": "r²SCAN", "before_relaxation": {"source": "a calculated one from the Alexandria database", "space_group": "I-4m2", "cell": {"a": 4.104, "c": 11.746}, "sites": [["La", "2a", 0, 0, 0], ["Mg", "2c", 0, 0.5, 0.25], ["Cu", "4e", 0, 0, 0.3935], ["Zn", "2d", 0, 0.5, 0.75]]}}, "notes_on_the_results": {"notes": ["No lower state came from starting with parallel or opposed spins."]}, "run_times": {"relaxation_and_ground_state": ["The learned potential PET-MAD, first guess at the structure, which DFT may not use (5 atoms): 16 s on 4 vCPUs (AMD EPYC).", "r²SCAN single point, 10 runs: from 8 s (5 atoms, 392 k-points, light settings) to 32 s (10 atoms, 200 k-points, spin-polarised, light settings) on 4 vCPUs (AMD EPYC), summing to 2.4 min.", "r²SCAN single point (10 atoms, 288 k-points, spin-polarised, light settings): 20 s on 16 vCPUs (AMD EPYC).", "r²SCAN relaxation, 2 runs (5 atoms): 19 s (400 k-points, 6 steps) and 22 s (864 k-points, 4 steps) on 4 vCPUs (AMD EPYC).", "r²SCAN single point with band energies (5 atoms, 512 k-points, bands at 187 k-points): 22 s on 4 vCPUs (AMD EPYC).", "Together these used 20 vCPU-minutes."]}}